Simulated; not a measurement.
{"material": "Pm-3m TbMg(111) on I4/mcm V₅Si₃(101)", "family": "joints between two conductors", "design": {"substrate": "V5Si3", "film": "TbMg", "fit": 1}, "method": "One abrupt interface between two stoichiometric slabs in vacuum, at 0 K, with the film strained to the substrate. Indices are on the axes of each space group's standard setting. Each crystal was relaxed beforehand in r²SCAN+rVV10 in VASP. The learned potential PET-MAD ranked its faces and endings, and with D3 chose the arrangement, and but for magnetic metals and some other magnets set the film's thinning and inner displacements and each slab's far face, which DFT holds as they are. r²SCAN+rVV10 in our DFT code (PAW, 480 eV, dipole correction) relaxed up to 6 Å on each side of the interface, and the same atoms of each slab alone, for up to three pairs of endings. The values are those of the pair with the highest work of separation less the cost of its two cuts, which is the potential's less what the bare slabs gain in DFT.", "check_against_measurements": {"summary": "The works were compared with published values for 30 pairs. The 6 pairs of solid elements, whose values rest on estimated surface energies, were 0.27 J/m² off (root mean square), but the 24 of a metal on a carbide, nitride or boride, mostly measured as liquid drops and then raised by 28% (the median by which the solid metals' calculated surface energies exceed their liquids' measured surface tensions), were 1.3 J/m² too high on average, and their differences hardly beat predicting none (1.15 against 1.26 J/m²). The work functions of 41 faces, nearly all of elements, were 0.31 eV off, and 0.11 eV too low on average. Works between other compounds, and the distance, are unchecked. About a fifth of the library was added after this comparison: most of its magnets, ordered alloys and semimetals, every crystal of over 24 atoms, and those with Pr, Nd or a noble gas.", "properties": {"work of separation": {"bar": "missed, with an error in a change of 1.18 J/m², against a bar of 0.45 and 1.44 for predicting no change", "least_change_taken_as_resolved": "1.45 J/m²"}, "contact potential": {"bar": "missed, with an error in a change of 0.41 eV, against a bar of 0.30 and 0.82 for predicting no change", "least_change_taken_as_resolved": "0.45 eV"}}}, "known_limit": "Where our DFT code holds a lanthanide's 4f shell in the core, it uses pslibrary's PAW files with an added f projector. That projector was set by agreement with VASP, so a repeat in VASP isn't wholly independent.", "warnings": ["The 4f electrons of Tb are held in the core, as for a trivalent atom, by pslibrary's PAW files with an added f projector that was set by agreement with VASP.", "Nothing tests how far the two crystals would react in time, or whether this interface could be grown. Other faces, endings or oxygen contents can give very different values."], "caution": "Some of these results are doubtful; see the notes after them.", "substrate": {"formula": "V5Si3", "space_group": "I4/mcm", "lattice_lengths_A": [9.34, 9.34, 4.69], "face": "(101)", "cells_in_the_ending": 1, "outer_planes_before_relaxing": "VSi, V₂Si at 0.4 Å, Si at 0.7 Å, V at 1.1 Å", "on_the_relaxed_bare_face": "each element's outermost atom lies at a depth of 0.0 Å for Si and 0.3 Å for V", "bare_work_function_eV": 4.33}, "film": {"formula": "TbMg", "space_group": "Pm-3m", "lattice_lengths_A": [3.788, 3.788, 3.788], "face": "(111)", "cells_in_the_ending": 1, "outer_planes_before_relaxing": "Tb, Mg at 1.1 Å, Tb at 2.2 Å", "on_the_relaxed_bare_face": "each element's outermost atom lies at a depth of 0.0 Å for Tb and 1.0 Å for Mg", "note": "The lattice lengths are the unstrained crystal's, and the bare levels the strained film's.", "bare_work_function_eV": 2.72}, "fit": "4 cells of TbMg(111) on 2 of V₅Si₃(101), with [1-21] along [010], in 97.6 Å² and 144 atoms; the film is strained by +0.7% and −2.5% in the plane and +0.4% along its normal", "values": {"work_of_separation_J_per_m2": 3.21, "shortest_distance_across_A": 2.58, "contact_potential_eV": -1.6}, "standard_errors": {"work_of_separation_J_per_m2": 0.1, "contact_potential_eV": 0.01, "shortest_distance_across_A": 0.01}, "definitions": {"work_of_separation_J_per_m2": "The energy to part the interface into two relaxed slabs, with the film still strained.", "shortest_distance_across_A": "The shortest distance between an atom of the substrate and one of the film.", "contact_potential_eV": "The film's work function less the substrate's, on the bare faces that join.", "standard_errors": "Rough allowances for tied endings, a field in a slab, charge in r²SCAN's bands or a semimetal's gap on the k-mesh. They aren't statistical, and leave out the method's own error."}, "search": ["the learned potential PET-MAD, with D3's dispersion, relaxed 96 placings of 6 pairs of endings, and has a work of separation of 3.30 J/m² for this one", "V₅Si₃ ends, before relaxing and in one cell of its face, in VSi, V₂Si at 0.4 Å, Si at 0.7 Å, V at 1.1 Å", "TbMg ends, before relaxing and in one cell of its face, in Tb, Mg at 1.1 Å, Tb at 2.2 Å", "the potential has no spin, and was given Y in place of Tb"], "other_endings": ["in the same DFT with V₅Si₃ ending in V, VSi at 0.5 Å, V₂Si at 0.8 Å, Si at 1.1 Å, which ranks 0.03 J/m² behind: contact potential −1.63 eV and work of separation 3.00 J/m², with a bare work function of 4.35 eV for V₅Si₃ and Mg–V nearest across (its joined cell's furthest atom, of Mg, moved 2.83 Å; less sure, for a rearranged joined cell and a slab that may have changed form)", "in the same DFT with TbMg ending in Mg, Tb at 1.1 Å, Mg at 2.2 Å, which ranks 0.32 J/m² behind: contact potential −0.73 eV and work of separation 2.89 J/m², with a bare work function of 3.60 eV for TbMg and Mg–Si nearest across (its joined cell's furthest atom, of Tb, moved 1.07 Å)", "another pair of endings ties with the first, in this ranking or in the potential's alone, so its values could have come first"], "bonding": "shortest distance across 2.58 Å (Mg–Si, the film's atom first); contacts within 1.17 times their covalent radii and 0.7 Å of both atoms' shortest: Mg–Si 5.1 per nm² at 2.58–2.87 Å, Tb–Si 11.3 per nm² at 2.73–3.16 Å, Tb–V 15.4 per nm² at 2.87–3.53 Å, Mg–V 8.2 per nm² at 2.93–3.22 Å", "structure": {"cell_A": [[-6.224, 6.964, 0.0], [-7.793, -6.964, 0.0], [0.0, 0.0, 38.4]], "symbols": "V V Si V V Si V Si V V Si V V Si V Si V V Si V V Si V Si V V Si V V Si V Si V V Si V V Si V Si V V Si V V Si V Si V V Si V V Si V Si V V Si V V Si V Si V V Si V V Si V Si V V Si V V Si V Si V V Si V V Si V Si V V Si V V Si V Si Mg Tb Mg Tb Mg Tb Mg Tb Mg Tb Mg Tb Mg Tb Mg Tb Mg Tb Mg Tb Mg Tb Mg Tb Mg Tb Mg Tb Mg Tb Mg Tb Mg Tb Mg Tb Mg Tb Mg Tb Mg Tb Mg Tb Mg Tb Mg Tb", "substrate_atoms": 96, "positions_from_the_learned_potential_A": [[-12.11, -1.63, 6.8], [-8.19, -4.05, 7.34], [-4.18, 0.53, 7.45], [-9.32, -1.04, 7.87], [-6.6, 0.47, 7.8], [-10.5, -3.23, 7.57], [-5.03, 2.8, 8.1], [-6.29, 4.95, 8.17], [-2.16, 1.49, 8.59], [-11.81, -1.5, 9.09], [-7.8, -4.89, 9.65], [-9.04, -2.74, 9.76], [-7.4, -0.31, 9.88], [-3.45, 3.17, 9.89], [-4.8, 1.06, 10.04], [-9.87, -0.46, 10.31], [-5.73, 3.94, 10.63], [-2.01, 1.65, 11.29], [-12.71, -0.91, 11.63], [-10.73, -2.39, 11.9], [-8.16, -1.03, 11.99], [-4.26, 2.45, 11.99], [-6.52, 1.37, 12.09], [-8.55, -3.46, 12.34], [-3.72, 0.12, 12.72], [-5.59, 4.08, 13.35], [-1.55, 0.67, 13.76], [-2.79, 2.81, 13.98], [-8.94, -1.73, 14.07], [-5.04, 1.74, 14.08], [-13.38, -0.38, 14.18], [-11.39, -1.85, 14.41], [-8.1, -4.42, 14.8], [-3.58, 0.27, 15.49], [-6.48, 4.68, 15.81], [-4.48, 3.18, 16.02], [-9.73, -2.5, 16.18], [-5.84, 1.06, 16.17], [-8.07, -0.04, 16.18], [-2.35, 2.07, 16.66], [-12.27, -1.22, 16.85], [-7.88, -4.25, 17.48], [-10.03, -0.63, 17.66], [-4.49, 1.48, 18.16], [-10.38, -3.1, 18.35], [-6.76, 0.42, 18.27], [-7.97, -1.88, 18.29], [-5.05, 3.89, 18.4], [-5.1, -1.63, 6.8], [-7.41, 2.92, 7.34], [-11.19, 0.53, 7.45], [-2.31, -1.04, 7.87], [-7.39, -6.49, 7.8], [-9.71, 3.74, 7.57], [-5.82, -4.17, 8.1], [-7.08, -2.01, 8.17], [-9.17, 1.49, 8.59], [-4.8, -1.5, 9.09], [-7.01, 2.07, 9.65], [-8.26, 4.23, 9.76], [-0.39, -0.31, 9.88], [-10.46, 3.17, 9.89], [-11.81, 1.06, 10.04], [-2.86, -0.46, 10.31], [-6.52, -3.02, 10.63], [-9.02, 1.65, 11.29], [-5.7, -0.91, 11.63], [-3.72, -2.39, 11.9], [-1.15, -1.03, 11.99], [-5.05, -4.51, 11.99], [-7.3, -5.59, 12.09], [-7.77, 3.51, 12.34], [-10.73, 0.12, 12.72], [-6.37, -2.88, 13.35], [-8.54, 0.71, 13.71], [-9.8, 2.84, 13.96], [-8.17, 5.22, 14.1], [-5.85, -5.22, 14.06], [-6.36, -0.37, 14.18], [-4.39, -1.84, 14.46], [-7.29, 2.57, 14.79], [-10.58, 0.29, 15.38], [-7.26, -2.32, 15.8], [-5.27, -3.8, 16.0], [-2.74, -2.43, 16.28], [-6.65, -5.91, 16.16], [-1.08, -0.04, 16.36], [-9.31, 2.12, 16.47], [-5.32, -1.23, 16.92], [-7.13, 2.76, 17.41], [-3.16, -0.71, 18.01], [-11.32, 1.49, 17.97], [-9.61, 3.62, 18.48], [-13.58, 0.38, 18.39], [-7.13, 5.21, 18.31], [-5.85, -3.21, 18.39], [-8.58, -2.68, 31.6], [-3.8, 3.74, 30.56], [-10.7, -0.3, 29.77], [-8.63, -2.62, 28.54], [-3.84, 3.78, 27.37], [-10.74, -0.27, 26.34], [-8.66, -2.59, 25.24], [-3.87, 3.86, 24.08], [-10.8, -0.24, 23.04], [-8.71, -2.4, 21.45], [-3.86, 3.37, 20.9], [-11.6, -0.8, 19.94], [-4.68, 0.81, 31.6], [-7.7, 0.26, 30.56], [-6.81, 3.18, 29.77], [-4.74, 0.86, 28.54], [-7.73, 0.3, 27.37], [-6.84, 3.22, 26.34], [-4.77, 0.9, 25.24], [-7.79, 0.35, 23.9], [-6.91, 3.3, 23.25], [-4.6, 0.81, 22.29], [-8.93, 0.67, 19.62], [-6.8, 2.72, 20.27], [-5.84, 6.03, 31.6], [-2.64, -1.48, 30.56], [-1.75, 1.44, 29.77], [-5.9, 6.09, 28.54], [-2.67, -1.44, 27.37], [-1.78, 1.48, 26.34], [-5.93, 6.12, 25.24], [-2.72, -1.41, 24.1], [-1.74, 1.68, 23.03], [-6.11, 6.17, 22.02], [-2.55, -1.64, 20.75], [-1.89, 1.24, 19.68], [-9.74, 2.55, 31.6], [-6.53, -4.97, 30.56], [-5.64, -2.04, 29.77], [-9.8, 2.61, 28.54], [-6.57, -4.92, 27.37], [-5.68, -2.01, 26.34], [-9.83, 2.64, 25.24], [-6.59, -4.93, 24.05], [-5.78, -2.05, 23.17], [-10.05, 2.71, 21.77], [-6.68, -4.78, 20.45], [-5.51, -1.12, 20.13]], "relaxed_positions_A": [[-12.11, -1.63, 6.8], [-8.19, -4.05, 7.34], [-4.18, 0.53, 7.45], [-9.32, -1.04, 7.87], [-6.6, 0.47, 7.8], [-10.5, -3.23, 7.57], [-5.03, 2.8, 8.1], [-6.29, 4.95, 8.17], [-2.16, 1.49, 8.59], [-11.81, -1.5, 9.09], [-7.8, -4.89, 9.65], [-9.04, -2.74, 9.76], [-7.4, -0.31, 9.88], [-3.45, 3.17, 9.89], [-4.8, 1.06, 10.04], [-9.87, -0.46, 10.31], [-5.73, 3.94, 10.63], [-2.01, 1.65, 11.29], [-12.71, -0.91, 11.63], [-10.73, -2.39, 11.9], [-8.16, -1.03, 11.99], [-4.26, 2.45, 11.99], [-6.52, 1.37, 12.09], [-8.55, -3.46, 12.34], [-3.72, 0.12, 12.72], [-5.59, 4.08, 13.35], [-1.56, 0.67, 13.77], [-2.79, 2.81, 13.99], [-8.93, -1.73, 14.08], [-5.04, 1.74, 14.09], [-13.38, -0.39, 14.19], [-11.39, -1.86, 14.42], [-8.11, -4.43, 14.82], [-3.6, 0.26, 15.51], [-6.47, 4.65, 15.81], [-4.45, 3.15, 16.07], [-9.74, -2.51, 16.18], [-5.86, 1.06, 16.2], [-8.06, -0.07, 16.2], [-2.32, 2.05, 16.68], [-12.29, -1.23, 16.86], [-7.85, -4.26, 17.5], [-10.04, -0.64, 17.68], [-4.48, 1.47, 18.16], [-10.36, -3.11, 18.35], [-6.74, 0.38, 18.31], [-7.97, -1.88, 18.29], [-5.03, 3.91, 18.45], [-5.1, -1.63, 6.8], [-7.41, 2.92, 7.34], [-11.19, 0.53, 7.45], [-2.31, -1.04, 7.87], [-7.39, -6.49, 7.8], [-9.71, 3.74, 7.57], [-5.82, -4.17, 8.1], [-7.08, -2.01, 8.17], [-9.17, 1.49, 8.59], [-4.8, -1.5, 9.09], [-7.01, 2.07, 9.65], [-8.26, 4.23, 9.76], [-0.39, -0.31, 9.88], [-10.46, 3.17, 9.89], [-11.81, 1.06, 10.04], [-2.86, -0.46, 10.31], [-6.52, -3.02, 10.63], [-9.02, 1.65, 11.29], [-5.7, -0.91, 11.63], [-3.72, -2.39, 11.9], [-1.15, -1.03, 11.99], [-5.05, -4.51, 11.99], [-7.3, -5.59, 12.09], [-7.77, 3.51, 12.34], [-10.73, 0.12, 12.72], [-6.37, -2.88, 13.35], [-8.55, 0.7, 13.72], [-9.81, 2.84, 13.96], [-8.16, 5.21, 14.11], [-5.86, -5.22, 14.07], [-6.37, -0.37, 14.2], [-4.38, -1.85, 14.47], [-7.3, 2.56, 14.81], [-10.6, 0.27, 15.4], [-7.25, -2.34, 15.8], [-5.26, -3.83, 16.04], [-2.74, -2.42, 16.27], [-6.66, -5.93, 16.18], [-1.07, -0.07, 16.37], [-9.29, 2.11, 16.46], [-5.31, -1.22, 16.9], [-7.13, 2.76, 17.48], [-3.15, -0.7, 18.0], [-11.33, 1.5, 17.97], [-9.56, 3.6, 18.46], [-13.58, 0.37, 18.42], [-7.13, 5.2, 18.29], [-5.83, -3.19, 18.43], [-8.57, -2.62, 31.64], [-3.8, 3.79, 30.59], [-10.7, -0.25, 29.8], [-8.63, -2.57, 28.58], [-3.83, 3.83, 27.4], [-10.73, -0.21, 26.38], [-8.66, -2.53, 25.28], [-3.89, 3.9, 24.13], [-10.77, -0.23, 23.1], [-8.61, -2.24, 21.46], [-3.79, 3.44, 20.99], [-11.58, -0.78, 19.98], [-4.68, 0.86, 31.64], [-7.69, 0.31, 30.59], [-6.8, 3.23, 29.8], [-4.73, 0.92, 28.58], [-7.73, 0.35, 27.4], [-6.84, 3.27, 26.38], [-4.76, 0.95, 25.28], [-7.79, 0.4, 23.99], [-6.9, 3.38, 23.26], [-4.62, 0.82, 22.32], [-8.96, 0.77, 19.58], [-6.7, 2.62, 20.31], [-5.84, 6.08, 31.64], [-2.63, -1.43, 30.59], [-1.74, 1.49, 29.8], [-5.9, 6.14, 28.58], [-2.67, -1.39, 27.4], [-1.78, 1.53, 26.38], [-5.93, 6.17, 25.28], [-2.7, -1.34, 24.1], [-1.75, 1.77, 23.07], [-6.07, 6.33, 22.08], [-2.42, -1.73, 20.81], [-1.91, 1.24, 19.7], [-9.74, 2.6, 31.64], [-6.53, -4.91, 30.59], [-5.64, -1.99, 29.8], [-9.79, 2.66, 28.58], [-6.57, -4.87, 27.4], [-5.67, -1.95, 26.38], [-9.82, 2.69, 25.28], [-6.59, -4.88, 24.08], [-5.76, -2.01, 23.22], [-10.05, 2.69, 21.84], [-6.7, -4.7, 20.48], [-5.37, -1.09, 20.14]], "largest_force_eV_per_A": 0.043}, "notes_on_the_results": {"warnings": ["The joined cell has rearranged, moving an atom of Mg in TbMg by 1.8 Å, and another search could end elsewhere."]}, "run_times": ["structure search with the learned potential PET-MAD and D3 (144 atoms): 610 s on 16 vCPUs (AMD EPYC).", "r²SCAN+rVV10 relaxation of a slab in our DFT code, 7 runs (48 to 144 atoms): 43 to 439 s each on 16 vCPUs (AMD EPYC).", "r²SCAN+rVV10 single point of a slab in our DFT code, 7 runs (48 to 144 atoms): 83 to 737 s each on 16 vCPUs (AMD EPYC, Intel Xeon)."]}